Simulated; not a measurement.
{"formula": "LaCuAu4Ga2", "space_group": "R-3m", "property": "Bader charges", "method": {"name": "r²SCAN, with Bader's analysis of the density", "program": "our DFT code", "known_error": "In our tests on over 100 crystals, our DFT code's and VASP's mean charges of an element differed by 0.01 e in the median, and by about 0.3 e at most, in perchlorates, where our DFT code's match a calculation with all the electrons."}, "notes": ["Sites are numbered by element in the order of the structure's list, and are given only where an element's atoms differ by 0.05 e or more.", "A Bader charge is not an oxidation state: in a salt it's usually smaller, and in an alloy it also counts how the atoms share the space.", "Our own script averages the atoms' charges, and gives any maximum of the density on a bond between two like atoms of a non-metal or metalloid to those atoms.", "Electrons between the atoms, as in an electride, count as an atom's unless the density has a maximum there.", "The values leave out spin–orbit coupling."], "values": {"mean_charges_e": {"La": 1.71, "Cu": 0.34, "Au": -0.78, "Ga": 0.53}, "charges_of_unlike_sites_e": {"Au1": -0.52, "Au2": -1.04}, "mean_basin_volumes_Å3": {"La": 21.7, "Cu": 11.1, "Au": 22.6, "Ga": 14.7}}, "structure": {"cell": {"a": 4.425, "c": 26.998}, "sites": [["La", "3a", 0, 0, 0], ["Cu", "3b", 0, 0, 0.5], ["Au", "6c", 0, 0, 0.137], ["Au", "6c", 0, 0, 0.4016], ["Ga", "6c", 0, 0, 0.2404]], "relaxed_in": "r²SCAN", "starting_structure": "a calculated one from the Alexandria database"}, "ground_state": {"method": "r²SCAN", "program": "our DFT code", "energy_above_hull_meV_per_atom": 70, "magnetic_order": "none"}, "run_times": {"this_property": ["Our DFT code, r²SCAN single point with Bader charges (8 atoms, 722 k-points): 45 s on 4 vCPUs (Intel Xeon)."]}}